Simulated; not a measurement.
{"formula": "La3Ga3Al8", "space_group": "Immm", "property": "electric field gradients and quadrupole couplings", "method": {"name": "r²SCAN", "program": "dft", "known_error": "In our tests on 74 crystals, 83 quadrupole couplings of various elements lay typically 10% from the measured ones, and within 25% four times in five, though small ones can be far off."}, "notes": ["The gradients are for atoms at rest. Vzz is the tensor's principal value of largest size. A coupling is the size of eQVzz/h, for the isotope's tabulated quadrupole moment Q (Stone, IAEA, INDC(NDS)-0833, 2021). A site's number counts its element's sites in the structure's order."], "caution": "Some of these results are doubtful; see the notes after them.", "structure": {"cell": {"a": 4.472, "b": 10.188, "c": 12.922}, "sites": [["La", "2a", 0, 0, 0], ["La", "4i", 0, 0, 0.3216], ["Ga", "2d", 0.5, 0, 0.5], ["Ga", "4h", 0, 0.2222, 0.5], ["Al", "8l", 0, 0.2699, 0.14], ["Al", "8l", 0, 0.3695, 0.3346]], "relaxed_in": "r²SCAN", "starting_structure": "a calculated one from the Alexandria database"}, "values": {"sites": {"La1": {"Vzz_1e21_V_per_m2": -3.87, "asymmetry": 0.16, "isotope": "139La", "quadrupole_coupling_size_MHz": 19.3, "highest_NQR_line_MHz": 4.12}, "La2": {"Vzz_1e21_V_per_m2": 2.73, "asymmetry": 0.08, "isotope": "139La", "quadrupole_coupling_size_MHz": 13.6, "highest_NQR_line_MHz": 2.91}, "Ga1": {"Vzz_1e21_V_per_m2": -7.18, "asymmetry": 0.62, "isotope": "69Ga", "quadrupole_coupling_size_MHz": 29.7, "highest_NQR_line_MHz": 15.8}, "Ga2": {"Vzz_1e21_V_per_m2": 3.98, "asymmetry": 0.51, "isotope": "69Ga", "quadrupole_coupling_size_MHz": 16.5, "highest_NQR_line_MHz": 8.57}, "Al1": {"Vzz_1e21_V_per_m2": -1.9, "asymmetry": 0.81, "Vzz_axis": "at 60° to its shortest bond (to Al)", "isotope": "27Al", "quadrupole_coupling_size_MHz": 6.73, "highest_NQR_line_MHz": 1.84}, "Al2": {"Vzz_1e21_V_per_m2": 0.56, "asymmetry": 0.96, "Vzz_axis": "at 42° to its shortest bond (to Ga)", "isotope": "27Al", "quadrupole_coupling_size_MHz": 1.98, "highest_NQR_line_MHz": 0.526}}}, "ground_state": {"method": "r²SCAN", "program": "dft", "energy_above_hull_meV_per_atom": 64, "magnetic_order": "none"}, "notes_on_the_results": {"notes": ["By Löwdin's projections, Al1's p orbital along the axis of Vzz holds 0.77 electrons, and the two across it 0.64 each on average; Al2's p orbital along the axis of Vzz holds 0.71 electrons, and the two across it 0.75 each on average. These counts move charge from anions to cations, so they compare only between sites with like neighbours, and to about 0.03 electron. In our tests an imbalance of under 0.2 electron followed the gradient poorly.", "At La1, La2, Ga1 and Ga2, a coarser mesh of k-points may change the gradient by up to a quarter, or by 0.04 × 10²¹ V/m² where it is small.", "Where the asymmetry is near 1, Vzz's sign and axis say little."]}, "run_times": {"this_property": ["r²SCAN single point with electric field gradients, 2 runs (14 atoms): 10 s (288 k-points) and 17 s (675 k-points) on 16 vCPUs (AMD EPYC).", "r²SCAN single point (14 atoms, 288 k-points): 13 s on 16 vCPUs (AMD EPYC).", "Together these used 11 vCPU-minutes."]}}